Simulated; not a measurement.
{"formula": "Bi2(SeO3)3", "space_group": "P2_1/c", "property": "point defect", "of": {"defect": "F on O's site", "site": ["O", "4e", 0.057, 0.0506, 0.4326]}, "method": {"name": "HSE06 supercell at one k-point, with the atoms held where r²SCAN left them after a search in PBEsol, and corrected for its size", "program": "VASP 6.6.1, with our DFT code for the band gap and the permittivities, and pydefect 0.10.1 for the correction", "known_error": "Twenty donors' levels were 0.13 eV from measured ones on average, but the eight deeper than 0.1 eV were 0.3 off and the worst 1.2."}, "notes": ["Only the nearest neighbours are listed, so longer bonds may be left out.", "In such a compound of Bi, HSE06's gap may be too wide as well as too narrow, and the levels' depths err with it.", "The remaining notes are on the crystal's structure and ground state.", "With spin–orbit coupling a gap in r²SCAN is usually too narrow, so it needn't be nearer the real one than the gap without."], "caution": "The crystal's structure or ground state is in some doubt; see the notes after the results.", "structure": {"cell": {"a": 13.543, "b": 4.735, "c": 15.402, "beta": 117.67}, "sites": [["Bi", "4e", 0.1534, 0.1377, 0.3439], ["Bi", "4e", 0.3313, 0.1332, 0.6887], ["Se", "4e", 0.0682, 0.7165, 0.1234], ["Se", "4e", 0.3293, 0.6224, 0.5185], ["Se", "4e", 0.4286, 0.5934, 0.8673], ["O", "4e", 0.0452, 0.6505, 0.7181], ["O", "4e", 0.057, 0.0506, 0.4326], ["O", "4e", 0.1567, 0.0551, 0.6827], ["O", "4e", 0.2131, 0.7039, 0.4109], ["O", "4e", 0.288, 0.6789, 0.6061], ["O", "4e", 0.2976, 0.0359, 0.293], ["O", "4e", 0.3179, 0.2377, 0.0102], ["O", "4e", 0.4127, 0.5573, 0.3395], ["O", "4e", 0.4892, 0.0337, 0.3003]], "relaxed_in": "r²SCAN", "starting_structure": "a measured one from the Crystallography Open Database"}, "values": {"host_band_gap_eV": 4.78, "stable_charges": [1, -1], "further_charges_may_be_stable": true, "transition_levels": [{"charges": "+1/-1", "above_valence_band_eV": 2.67, "below_conduction_band_eV": 2.1}]}, "ground_state": {"method": "r²SCAN", "program": "our DFT code", "energy_above_hull_meV_per_atom": 0, "magnetic_order": "none"}, "notes_on_the_results": {"notes": ["Charges from +1 to −1 were calculated, in a supercell of 112 atoms whose images lie 9.5 Å apart. There, at one mean-value k-point, away from Γ, VASP relaxed eleven defect structures with PBEsol, and then, with r²SCAN, the best at each charge that the defect held. A relaxation stops, often at its first step in the second functional, once it is predicted to gain under 4 meV more in the first or 8 meV in the second, and that gain is counted. One that runs out of steps may have up to 50 meV left. The size correction (after Kumagai and Oba) uses a static permittivity of 15 to 26 by axis. Of three sites it is on the one that is lowest at a charge of +1, by 0.16 and 0.31 eV in PBEsol. Its other charges were started only there, and on another site its levels may differ. Of the nine sites that O has, only three were calculated.", "VASP then ran HSE06 on three of the defect's structures and on the perfect cell, with the atoms held. Those are the states that were stable in r²SCAN or might become so, and the hybrid hasn't tested any other charge. The valence-band top is the perfect cell's highest level, moved by r²SCAN's step from its k-point to the true top, and the gap of 4.8 eV is HSE06's by our DFT code. These values leave out spin–orbit coupling, which narrows the ground state's gap by 0.72 eV.", "As the Fermi level rises through the gap, the defect's charge goes from +1 to −1. (+1/−1) lies 2.67 eV above the valence-band top and 2.10 eV below the conduction-band bottom. It takes more than one electron at once, but there the charge 0 lies 0.02 eV higher, so near that a negative U isn't shown.", "Counting from the valence-band top, the study from r²SCAN's energies, in the same gap, has (+1/0) at 2.54 eV; (0/−1) at 2.56 eV.", "At a charge of +1, it has 1 Se at 1.83 Å, where O had 1 Se at 1.70 Å and 1 Bi at 2.32 Å (of which 1 Bi is now 2.78 Å away), and lies 0.3 Å off the site. At a charge of −1, it has 2 Bi at 2.30 to 2.41 Å and 2 O at 2.64 to 2.73 Å, where O had 1 Se at 1.70 Å and 1 Bi at 2.32 Å (of which 1 Se is now 2.87 Å away), and lies 1.5 Å off the site.", "The remaining notes are on the crystal's structure and ground state.", "The ground state's band edges weren't searched for again with spin–orbit coupling, so its gap with that may be too wide.", "Without spin–orbit coupling, a wide gap in r²SCAN of an oxide of Bi is typically within about 10% of the measured edge of absorption."]}, "run_times": {"this_property": ["Our DFT code, HSE06 single point with band energies (56 atoms, 8 k-points, bands at 5 k-points): 7.0 min on 32 vCPUs (AMD EPYC).", "Our DFT code, r²SCAN single point with band energies (56 atoms, 30 k-points, bands at 4 k-points): 17 s on 16 vCPUs (AMD EPYC).", "Our DFT code, r²SCAN DFPT Γ-point phonons, permittivity and Born charges with their ground state (56 atoms, 15 k-points, further k-points of its own for the field's response): 7.0 min on 16 vCPUs (AMD EPYC).", "pydefect, finite-size charge corrections, 12 runs: 2 to 4 s each on 4 vCPUs (AMD EPYC), summing to 30 s.", "Its runs, timed or not, include those on the perfect crystal, and the semilocal search for the defect's structures."]}}